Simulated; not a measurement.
{"material": "amorphous Ti₉₀Si₁₀ oxide", "nominal_atomic_percent": {"O": 66.67, "Si": 3.33, "Ti": 30.0}, "how_its_cells_were_made": "The learned potential PET-MAD-S 1.6 cooled 6 melts of about 100 atoms (starting temperature 2800 to 3300 K) at 62 to 73 K/ps, with its pressure corrected to DFT's, to 45% of their starting temperature, and then to 300 K in a few ps. VASP, in r²SCAN+rVV10 without spin, then relaxed each glass's atoms and volume at 0 K. Springs kept the hot anions from pairing. So fast a quench leaves more disorder than a real glass has, and the composition may really crystallise or unmix.", "cell": "Number 2 of 6. One cell's values scatter about the glass's.", "atoms_in_the_cell": {"O": 68, "Si": 4, "Ti": 30}, "structure": {"method": "A learned potential's quench, last relaxed in r²SCAN+rVV10 by our DFT code.", "cubic_cell_side_angstrom": 10.657, "positions_angstrom": {"O": [[0.57, 1.49, 0.73], [9.81, 1.6, 2.54], [9.32, 5.92, 2.95], [6.07, 1.02, 5.45], [2.66, 2.41, 6.49], [2.47, 8.86, 3.8], [3.07, 6.35, 8.28], [8.71, 0.65, 4.84], [6.76, 0.23, 8.22], [4.47, 1.28, 7.81], [6.41, 0.36, 0.35], [9.38, 9.82, 0.08], [10.14, 3.91, 1.04], [7.08, 4.46, 7.97], [9.39, 5.28, 6.0], [4.12, 1.6, 3.71], [6.29, 8.09, 1.37], [0.51, 10.51, 6.7], [1.49, 2.03, 3.77], [2.67, 2.78, 1.66], [10.07, 3.48, 3.95], [7.6, 9.33, 5.83], [1.89, 9.83, 8.89], [0.73, 7.51, 1.87], [3.32, 6.45, 5.39], [3.69, 4.08, 3.75], [7.7, 3.1, 5.3], [1.44, 4.65, 5.35], [8.87, 6.79, 0.63], [1.11, 4.95, 7.88], [10.05, 8.47, 4.92], [3.95, 10.3, 5.45], [7.46, 8.84, 9.59], [6.26, 5.71, 2.06], [10.52, 9.88, 3.08], [2.25, 8.33, 6.68], [8.72, 6.59, 8.65], [10.58, 2.47, 6.47], [7.46, 4.06, 0.22], [9.53, 4.2, 9.04], [8.25, 10.06, 2.35], [3.82, 4.93, 0.18], [0.41, 7.97, 9.61], [0.99, 6.66, 4.36], [6.65, 5.79, 5.31], [5.06, 2.93, 1.59], [8.86, 1.03, 7.6], [3.42, 1.11, 10.3], [7.67, 7.89, 3.75], [6.04, 7.73, 7.27], [0.26, 7.13, 7.2], [1.24, 5.94, 0.04], [0.35, 1.35, 8.9], [1.34, 9.81, 0.8], [4.98, 3.58, 6.44], [5.56, 2.43, 9.95], [4.76, 9.42, 9.32], [8.58, 1.67, 10.32], [5.59, 10.26, 3.24], [5.13, 8.05, 4.67], [1.12, 4.83, 2.69], [3.63, 6.45, 2.55], [9.51, 9.37, 8.33], [1.47, 3.43, 10.0], [3.59, 3.59, 8.73], [6.06, 6.38, 9.9], [7.36, 2.27, 2.5], [3.49, 7.65, 0.26]], "Si": [[3.96, 2.75, 7.37], [4.92, 0.45, 4.45], [10.48, 1.15, 7.36], [3.9, 2.84, 2.75]], "Ti": [[10.6, 5.67, 1.43], [1.72, 0.45, 10.13], [1.33, 2.84, 5.4], [6.58, 7.6, 5.46], [10.0, 5.54, 7.68], [3.9, 2.98, 0.0], [3.46, 8.58, 5.28], [7.46, 0.38, 6.37], [7.53, 5.23, 9.49], [8.79, 9.45, 4.19], [0.69, 2.78, 2.34], [2.71, 5.6, 3.85], [7.58, 6.83, 2.17], [0.68, 8.98, 7.74], [1.71, 7.98, 0.32], [6.65, 4.25, 6.2], [5.9, 8.05, 9.0], [6.95, 2.4, 0.68], [8.54, 2.28, 3.87], [10.31, 5.28, 4.41], [0.79, 8.34, 3.6], [10.37, 2.94, 10.05], [9.21, 8.05, 9.82], [4.67, 6.39, 1.06], [8.36, 0.05, 9.28], [2.04, 6.36, 6.8], [5.15, 0.54, 9.3], [2.34, 5.04, 9.41], [10.11, 0.06, 1.53], [6.55, 9.85, 1.77]]}}, "density": {"method": "The volume that VASP's r²SCAN+rVV10 gave after the learned potential's quench.", "known_error": "It was 4% from the measured density (root mean square) in 45 oxide glasses and dense films.", "g_per_cm3": 3.62}, "thermal_conductivity": {"method": "Calculated by the harmonic theory of Allen and Feldman, in r²SCAN+rVV10 without spin, by our plane-wave PAW DFT code. That relaxed the cell's atoms again at its volume, to 0.003 eV/Å, and found its force constants by perturbation theory, at 500 eV and Γ. They were interpolated to 4×4×4 wavevectors, with the long-ranged forces of the Born charges. A mode's diffusivity sums its couplings to the others by the heat flux, and we gave that sum's delta function a Gaussian's standard deviation of 1.2 meV, which is four spacings of the lower half of the modes. The modes have Bose–Einstein statistics, and the structure is frozen at every temperature. Anharmonicity, the long free paths of sound waves, any electrons' heat and a film's interfaces are left out.", "known_error": "It usually reads low, and it failed its check on films. For about 55 bulk oxide glasses at room temperature, it gave a median 0.8 of the measured value, and 0.65 to 1.1 for eight in ten. About a quarter of those were measured as diffusivities, which we multiplied by our own heat capacities. For 19 oxide and nitride films the median was 0.8 too, but that range was 0.5 to 1.6, and it predicted the changes between one laboratory's films no better than assuming none. In–Zn and In–Ga–Zn oxides read 0.45 to 0.75, and no oxide of Hf or Zr could be checked. Other temperatures are nearly unchecked, and the cold values can be much lower still, as Si₃N₄'s was at 100 K.", "cautions": ["Some of these results are doubtful; see the notes after them."], "at_300_k_w_per_m_k": 1.15, "along_x_y_and_z_at_300_k_w_per_m_k": [1.07, 1.22, 1.17], "by_temperature_w_per_m_k": {"100 K": 0.53, "150 K": 0.769, "200 K": 0.941, "250 K": 1.06, "300 K": 1.15, "400 K": 1.27, "500 K": 1.34, "600 K": 1.38}, "notes_on_the_results": {"cautions": ["In this cell, some interpolated modes away from Γ are imaginary, and are left out."]}}, "dielectric_response": {"method": "Perturbation theory in r²SCAN+rVV10 by our DFT code, on a shifted 2×2×2 mesh, with the ions' part from the harmonic modes at Γ. One soft mode can dominate that part in a cell.", "known_error": "These weren't themselves checked against measurements. In 356 oxide cells both constants were a median 2% above those of a method in VASP, whose static constant erred by about 25% against measured oxides. That one was 1.6 to 1.8 times too high for five of nine films with much La or Zr, and only 0.4 to 0.6 of the four highest measured constants, those of Nb₂O₅, SrTa₂O₆, LaLuO₃ and a bismuth borate.", "electronic_dielectric_constant": 4.94, "static_dielectric_constant": 25.1, "mean_born_charges_e": {"O": -2.5, "Si": 4.15, "Ti": 5.11}}, "run_times": ["r²SCAN+rVV10 relaxation, perturbation theory with a field and Allen–Feldman sums in our DFT code (102 atoms): 572 s on 16 vCPUs (AMD EPYC)."]}